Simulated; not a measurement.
{"formula": "ZrRhSb", "space_group": "F-43m", "property": "point defect", "of": {"defect": "N on Sb's site"}, "method": {"name": "r²SCAN supercell at one k-point, searched from several starting structures in PBEsol, corrected for its size, and set against HSE06's band edges", "program": "VASP 6.6.1, with our DFT code for the band edges and the permittivity, our DFT code for the search for higher spins, and pydefect 0.10.1 for the correction"}, "notes": ["N₂ is taken as no richer than at 1000 K and 1 bar, and all else is at 0 K.", "The remaining notes are on the crystal's structure and ground state.", "The gap in r²SCAN is typically 20 to 30% too narrow, by our tests."], "caution": "Some of these results are doubtful; see the notes after them.", "values": {"host_band_gap_eV": 1.54, "stable_charges": null, "transition_levels": [{"charges": "0/-1", "above_valence_band_eV": 0.57, "below_conduction_band_eV": 0.97}, {"charges": "-1/-2", "above_valence_band_eV": 0.79, "below_conduction_band_eV": 0.75}, {"charges": "-2/-3", "above_valence_band_eV": 1.04, "below_conduction_band_eV": 0.49}, {"charges": "-3/-4", "above_valence_band_eV": 1.26, "below_conduction_band_eV": 0.28}], "formation_energy_with_fermi_level_at_valence_band_top_eV": {"+1": 5.96, "0": 5.92, "-1": 6.49, "-2": 7.28, "-3": 8.32, "-4": 9.58}, "formation_energy_with_fermi_level_in_mid_gap_eV": 5.72, "growth_for_these_energies": {"favours_the_defect": "most", "chemical_potentials_from_elements_at_0_K_eV": {"N": -1.57, "Sb": -0.71}, "in_equilibrium_with": ["solid Zr₂Rh₅Sb (structure by analogy)", "solid RhSb from the Materials Project", "solid RhZr₂N₂ from our own calculations"]}, "unpaired_electrons": {"0": 0, "-1": 1, "-2": 0, "-3": 1, "-4": 2}, "capture_of_a_carrier": {"charge_before": -2, "captures": "hole", "zero_phonon_line_eV": 0.79, "relaxation_energy_eV": 0.18, "mean_phonon_energy_meV": 15, "huang_rhys_factor": null, "classical_barrier_to_nonradiative_capture_eV": null, "emission_peak_if_radiative_eV": 0.61, "emission_width_at_300_K_eV": 0.23}}, "structure": {"cell": {"a": 6.296}, "sites": [["Zr", "4a", 0, 0, 0], ["Rh", "4c", 0.25, 0.25, 0.25], ["Sb", "4b", 0.5, 0.5, 0.5]], "relaxed_in": "r²SCAN", "starting_structure": "a calculated one from the Materials Project"}, "ground_state": {"method": "r²SCAN", "program": "our DFT code", "energy_above_hull_meV_per_atom": 0, "magnetic_order": "none"}, "notes_on_the_results": {"notes": ["Charges from +2 to −4 were calculated, in a supercell of 48 atoms whose images lie 10.9 Å apart. There, at one mean-value k-point, away from Γ, VASP relaxed 30 defect structures with PBEsol, and then, with r²SCAN, the best at each charge that the defect held. A relaxation stops, often at its first step in the second functional, once it is predicted to gain under 4 meV more in the first or 8 meV in the second, and that gain is counted. One that runs out of steps may have up to 50 meV left. The size correction (after Kumagai and Oba) uses a static permittivity of 22.", "Aligned by the mean electrostatic potential, HSE06's valence-band top lies 0.20 eV below r²SCAN's, and its conduction-band bottom 0.01 eV above r²SCAN's, whose gap is 1.32 eV with the supercell's settings. These values leave out spin–orbit coupling, which narrows the ground state's gap by 0.05 eV. Unless it is said below, a deep level stays put while those edges move, so its depth changes by that edge's shift.", "It isn't known whether the defect can turn positive.", "At a charge of 0, it has 3 Zr at 2.23 to 2.54 Å and 3 Rh at 2.62 to 2.83 Å, where Sb had 4 Rh at 2.73 Å and 6 Zr at 3.15 Å (of which 3 Zr are now 3.89 to 4.05 Å away and 1 Rh is now 3.99 Å away), and lies 1.2 Å off the site. At a charge of −1, with one unpaired electron and 70% of the atoms' spin on four Zr and one N, it has 3 Zr at 2.09 to 2.27 Å and 1 Rh at 2.29 Å, where Sb had 4 Rh at 2.73 Å and 6 Zr at 3.15 Å (of which 3 Zr are now 3.86 to 4.21 Å away and 3 Rh are now 3.01 to 4.10 Å away), and lies 1.4 Å off the site, and one Zr atom has moved 0.8 Å towards the defect's site. At a charge of −2, it has 3 Zr at 1.99 to 2.24 Å and 1 Rh at 2.18 Å, where Sb had 4 Rh at 2.73 Å and 6 Zr at 3.15 Å (of which 3 Zr are now 3.79 to 4.34 Å away and 3 Rh are now 3.14 to 4.14 Å away), and lies 1.5 Å off the site, and one Zr atom has moved 1.1 Å towards the defect's site. At a charge of −3, with one unpaired electron and 48% of the atoms' spin on four Zr, it has 3 Zr at 1.95 to 2.24 Å and 1 Rh at 2.14 Å, where Sb had 4 Rh at 2.73 Å and 6 Zr at 3.15 Å (of which 3 Zr are now 3.70 to 4.28 Å away and 3 Rh are now 3.19 to 4.13 Å away), and lies 1.4 Å off the site, and one Zr atom has moved 1.3 Å towards the defect's site. At a charge of −4, with two unpaired electrons and 72% of the atoms' spin on seven Zr, it has 3 Zr at 1.98 to 2.19 Å and 1 Rh at 2.17 Å, where Sb had 4 Rh at 2.73 Å and 6 Zr at 3.15 Å (of which 3 Zr are now 3.79 to 4.35 Å away and 3 Rh are now 3.24 to 4.27 Å away), and lies 1.6 Å off the site, and one Zr atom has moved 1.2 Å towards the defect's site.", "At a charge of +2 it or the atoms near it can rearrange, but the best such structure that was found seems to miss being stable by 0.34 eV (which isn't settled) where it comes nearest: it has 1 Rh at 2.06 Å and 3 Zr at 2.13 to 3.29 Å, where Sb had 4 Rh at 2.73 Å and 6 Zr at 3.15 Å (of which 3 Zr are now 3.69 to 4.34 Å away and 3 Rh are now 3.08 to 4.15 Å away), and lies 1.5 Å off the site.", "Where a closed shell's last filled and first empty orbitals lay close in energy and were at least partly localised, our DFT code relaxed it in r²SCAN both without spin and as a triplet. For the charge of −4, where they lay 0.21 eV apart, the triplet was then relaxed in VASP too, and there it lies 0.18 eV lower than the closed shell, and so takes its place. No state with opposed spins and no net moment was sought.", "At a charge of −2 the defect can capture a hole from the valence-band top, which frees 0.79 eV. The atoms then move, by 3.4 amu^½ Å in mass-weighted distance, and give 0.18 eV to phonons, so the emission peaks at 0.61 eV. By the forces that set off that motion, the phonons' mean energy is 15 meV. That makes the band 0.12 eV wide at half its height in the cold, and 0.23 eV at 300 K. The classical barrier to capture and the Huang–Rhys factor are too sensitive to the small forces that were left on the initial structure to be given. Any error in HSE06's gap passes into these energies. Stiff modes rule the phonons' mean energy, so a Huang–Rhys factor made from it would be a lower bound. In our tests in GaN, this method's emission peaks were 0.15 to 0.9 eV too low.", "That near the conduction-band bottom, and at so high a charge, (−3/−4) may not lie in the gap at all, given the error of the correction for the cell's size.", "This method gives each carrier all of its band edge's move from r²SCAN to HSE06, or none of it, though a carrier may really take a part. Carriers in a wide orbital are given all of it, which raises the calculated state by 0.4 eV at a charge of +2 and 0.2 eV at +1, and may be too much. So the energy at a charge of +2 turns on that, and isn't settled. That leaves the list of stable charges unsettled.", "These numbers aren't settled, and are only for information. The charges that came out stable are 0, −1, −2, −3 and −4. With the Fermi level at the valence-band top, the formation energy came out at 6.26 eV at a charge of +2.", "At a charge of +1, where it isn't stable, the last carriers may be the band's own, which only so small a cell holds near the defect. The size correction reaches 1.8 eV, so the energy at a charge of −4 is less sure. The charges −1 and −3 are stable by 0.11 eV at most, which is within this method's error, so they may not all be stable. Each charge's spin was chosen at a k-point that splits degenerate levels, and in PBEsol unless another came close there or a triplet was run as above, so a higher one may be the true one. An electron that might trap itself beside it wasn't sought. Only the nearest neighbours are listed, so longer bonds may be left out."], "on_the_method": {"known_error": "This sort of defect wasn't checked systematically, but donors' levels deeper than 0.1 eV were 0.4 eV from measured ones on average, and anion vacancies' 0.6 eV; formation energies were 0.5 eV off for Schottky and Frenkel pairs, nearly all in halides, and a like calculation of neutral oxygen vacancies was 0.8 eV off."}}, "run_times": {"this_property": ["Our DFT code, r²SCAN single point (3 atoms, 5×5×5 k-mesh): 5 s on 4 vCPUs (Intel Xeon).", "Our DFT code, HSE06 single point with band energies (3 atoms, 6×6×6 k-mesh, bands at 3 k-points): 20 s on 16 vCPUs (Intel Xeon).", "Our DFT code, r²SCAN single point with band energies (3 atoms, 7×7×7 k-mesh, bands at 4 k-points): 7 s on 4 vCPUs (Intel Xeon).", "Our DFT code, r²SCAN DFPT Γ-point phonons, permittivity and Born charges with their ground state (3 atoms, 6×6×6 k-mesh, further k-points of its own for the field's response): 19 s on 4 vCPUs (AMD EPYC).", "pydefect, finite-size charge corrections, 39 runs: 2 to 4 s each on 4 vCPUs, summing to 96 s.", "Our DFT code, r²SCAN relaxation of a supercell's atoms, to compare its spins, 2 runs (48 atoms, 1 k-point): 51 s (2 steps) and 6.0 min (spin-polarised, 5 steps) on 4 vCPUs (Intel Xeon).", "Its runs, timed or not, include those on the perfect crystal, and any on an element, but not those behind its hull of competing phases."]}}